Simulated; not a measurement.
{"formula": "V2FeRh", "space_group": "P4/mmm", "property": "Bader charges", "method": {"name": "r²SCAN, with Bader's analysis of the density", "program": "our DFT code", "known_error": "In our tests on over 100 crystals, our DFT code's and VASP's mean charges of an element differed by 0.01 e in the median, and by about 0.3 e at most, in perchlorates, where our DFT code's match a calculation with all the electrons."}, "notes": ["A Bader charge is not an oxidation state: in a salt it's usually smaller, and in an alloy it also counts how the atoms share the space.", "Our own script averages the atoms' charges, and gives any maximum of the density on a bond between two like atoms of a non-metal or metalloid to those atoms.", "Electrons between the atoms, as in an electride, count as an atom's unless the density has a maximum there.", "The remaining notes are on the crystal's structure and ground state.", "r²SCAN puts the magnetic metals Cr, Fe and Co too low in energy beside many of their compounds, so one that has been made can seem unstable, most of all where that element is among its competing phases.", "r²SCAN can give a metal moments that are too large, or that the real one lacks, and can choose the wrong order."], "structure": {"cell": {"a": 2.926, "c": 6.171}, "sites": [["V", "2g", 0, 0, 0.2344], ["Fe", "1c", 0.5, 0.5, 0], ["Rh", "1d", 0.5, 0.5, 0.5]], "relaxed_in": "r²SCAN", "starting_structure": "a calculated one from the Alexandria database"}, "values": {"mean_charges_e": {"V": 0.95, "Fe": -0.73, "Rh": -1.17}, "mean_basin_volumes_Å3": {"V": 10.2, "Fe": 14.2, "Rh": 18.2}}, "ground_state": {"method": "r²SCAN", "program": "our DFT code", "energy_above_hull_meV_per_atom": 121, "magnetic_order": "ferrimagnetic"}, "run_times": {"this_property": ["Our DFT code, r²SCAN single point with Bader charges (4 atoms, 4,046 k-points, spin-polarised): 85 s on 4 vCPUs (AMD EPYC)."]}}